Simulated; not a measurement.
{"formula": "Mg2Au8Sb", "space_group": "C2/m", "property": "electric field gradients and quadrupole couplings", "method": {"name": "r²SCAN", "program": "dft", "known_error": "In our tests on 74 crystals, 83 quadrupole couplings of various elements lay typically 10% from the measured ones, and within 25% four times in five, though small ones can be far off."}, "notes": ["Spin–orbit coupling is left out, which can move the gradients at and beside Au and Sb. In our tests it moved some heavy elements' by next to nothing, and Bi's in Bi₂Se₃ by over half."], "caution": "Some of these results are doubtful; see the notes after them.", "structure": {"cell": {"a": 15.108, "b": 4.078, "c": 6.677, "beta": 103.51}, "sites": [["Mg", "4i", 0.2792, 0, 0.3432], ["Au", "4i", 0.1014, 0, 0.4669], ["Au", "4i", 0.1806, 0, 0.9162], ["Au", "4i", 0.3476, 0, 0.7805], ["Au", "4i", 0.4571, 0, 0.2812], ["Sb", "2a", 0, 0, 0]], "relaxed_in": "r²SCAN", "starting_structure": "a calculated one from the Alexandria database"}, "values": {"sites": null}, "ground_state": {"method": "r²SCAN", "program": "dft", "energy_above_hull_meV_per_atom": 76, "magnetic_order": "none"}, "notes_on_the_results": {"notes": ["The gradients are for atoms at rest. Vzz is the tensor's principal value of largest size, in 10²¹ V/m², and η its asymmetry. C_Q is the size of eQVzz/h, for ¹⁹⁷Au, which has spin 3/2 and Q = +547 mb (Stone, IAEA, INDC(NDS)-0833, 2021). A site's number counts its element's sites in the structure's order. None is given as a value, since a gradient at Au didn't settle.", "At Au1, Vzz = +11.0 at 47° to its shortest bond (to Mg) and η = 0.08, so ¹⁹⁷Au has C_Q = 146 MHz and its NQR line at 73.1 MHz. A coarser mesh of k-points changes it by 6%.", "At Au2, Vzz = −4.00 at 81° to its shortest bond (to Mg) and η = 0.31, so ¹⁹⁷Au has C_Q = 52.9 MHz and its NQR line at 26.9 MHz. A coarser mesh of k-points changes it by 9%.", "At Au3, Vzz = −14.3 at 72° to its shortest bond (to Mg) and η = 0.95, so ¹⁹⁷Au has C_Q = 189 MHz and its NQR line at 108 MHz.", "The gradient at Au4 didn't settle, since its Vzz of about +1.20 changes by 0.89 on a coarser mesh of k-points.", "By Löwdin's projections, Au1's d orbitals hold 9.78 electrons, and dxy + dx²−y² − (dxz + dyz)/2 − dz² is −0.02, with z along the axis of Vzz; Au2's d orbitals hold 9.78 electrons, and dxy + dx²−y² − (dxz + dyz)/2 − dz² is +0.03, with z along the axis of Vzz; Au3's d orbitals hold 9.78 electrons, and dxy + dx²−y² − (dxz + dyz)/2 − dz² is 0.00, with z along the axis of Vzz. These counts move charge from anions to cations, so they compare only between sites with like neighbours, and to about 0.03 electron. A positive imbalance makes Vzz more positive, but uneven p orbitals, which aren't counted, often outweigh it.", "Vzz at other sites: Mg +0.65, Sb +6.73.", "At another element's site that isn't called unsure, a coarser mesh of k-points may change the gradient by up to a quarter, or by 0.04 × 10²¹ V/m² where it is small."]}, "run_times": {"this_property": ["r²SCAN single point with electric field gradients, 2 runs (11 atoms, 800 eV cutoff): 28 s (450 k-points) and 51 s (1,024 k-points) on 16 vCPUs (AMD EPYC).", "r²SCAN single point (11 atoms, 450 k-points): 18 s on 16 vCPUs (AMD EPYC).", "Together these used 26 vCPU-minutes."]}}